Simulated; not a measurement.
{"formula": "Cr2SiO4", "space_group": "Fddd", "property": "formation and cohesive energy", "units": {"formation energy": "eV per atom", "cohesive energy": "eV per atom"}, "notes": ["The measured volume is a single paper's, mostly at room temperature, and other papers' can differ from it by 1 or 2%.", "These energies are for 0 K, without zero-point motion, and without spin–orbit coupling unless their method names it.", "The starting structure is a measured one from the Crystallography Open Database, with 14 atoms in the primitive cell.", "The ground states with a U are in r²SCAN+U (U = 1 eV on Cr) and PBE+U (U = 2.8 eV on Cr).", "Each ground state has the lowest of a few collinear magnetic orders, which needn't be the real crystal's.", "A method without structure_from relaxed the crystal itself. Its time sums all of its runs on this crystal, with any search of magnetic orders. A method with structure_from starts from that ground state, whose runs its time leaves out, and so does one with relaxed_again_from, which then relaxes the crystal by its own method. Runs on elements and free atoms, which many crystals share, are mostly left out too. Machines differ, so like runs' times can differ severalfold. K-points are counted before symmetry."], "caution": "Some of these results are doubtful; see the notes after them.", "calculated": {"the local density approximation": [{"method": "LDA", "program": "our DFT code", "notes": ["Its PAW files were made for PBE, and in tests two programs' LDA formation energies typically differed by 0.01 eV per atom, and by 0.02 in oxides."], "caution": "Some of these results are doubtful; see the notes after them.", "values": {"formation energy": -2.201}, "volume_above_measured_percent": -6.6, "magnetic_order": "antiferromagnetic", "vCPU_hours": 1.2, "longest_run": "Our DFT code, LDA single point (14 atoms, 256 k-points, spin-polarised): 59 s on 4 vCPUs (Intel Xeon)", "notes_on_the_results": {"notes": ["Its relaxation moved far from the starting structure, so its bonding may differ from the real crystal's."]}}], "GGAs": [{"method": "BLYP", "program": "our DFT code", "values": {"formation energy": -2.092}, "volume_above_measured_percent": 9.1, "magnetic_order": "antiferromagnetic", "vCPU_hours": 1.1, "longest_run": "Our DFT code, BLYP relaxation (14 atoms, 63 k-points, spin-polarised, 9 steps): 43 s on 4 vCPUs (Intel Xeon)"}, {"method": "PBE", "program": "our DFT code", "values": {"formation energy": -1.942}, "volume_above_measured_percent": 3.7, "magnetic_order": "antiferromagnetic", "vCPU_hours": 1.2, "longest_run": "Our DFT code, PBE single point (28 atoms, 48 k-points, spin-polarised, light settings): 42 s on 4 vCPUs (Intel Xeon)"}, {"method": "PBEsol", "program": "our DFT code", "caution": "Some of these results are doubtful; see the notes after them.", "values": {"formation energy": -1.974}, "volume_above_measured_percent": -3.0, "magnetic_order": "antiferromagnetic", "vCPU_hours": 1.4, "longest_run": "Our DFT code, PBEsol relaxation (14 atoms, 4×4×4 k-mesh, spin-polarised, 15 steps): 84 s on 4 vCPUs (Intel Xeon)", "notes_on_the_results": {"notes": ["Its relaxation moved far from the starting structure, so its bonding may differ from the real crystal's."]}}, {"method": "revPBE", "program": "our DFT code", "values": {"formation energy": -1.837}, "volume_above_measured_percent": 8.0, "magnetic_order": "antiferromagnetic", "vCPU_hours": 1.4, "longest_run": "Our DFT code, revPBE relaxation (14 atoms, 4×4×4 k-mesh, spin-polarised, 8 steps): 63 s on 4 vCPUs (Intel Xeon)"}, {"method": "RPBE", "program": "our DFT code", "values": {"formation energy": -1.838}, "volume_above_measured_percent": 9.5, "magnetic_order": "antiferromagnetic", "vCPU_hours": 1.3, "longest_run": "Our DFT code, RPBE relaxation (14 atoms, 4×4×4 k-mesh, spin-polarised, 9 steps): 66 s on 4 vCPUs (Intel Xeon)"}], "GGAs with dispersion forces": [{"method": "BEEF-vdW", "program": "VASP 6.6.1", "values": {"formation energy": -2.032}, "volume_above_measured_percent": 4.9, "magnetic_order": "antiferromagnetic"}, {"method": "optB86b-vdW", "program": "VASP 6.6.1", "values": {"formation energy": -2.079}, "volume_above_measured_percent": -0.8, "magnetic_order": "antiferromagnetic"}, {"method": "optB88-vdW", "program": "VASP 6.6.1", "values": {"formation energy": -2.174}, "volume_above_measured_percent": 0.6, "magnetic_order": "antiferromagnetic"}, {"method": "PBE+D3", "program": "our DFT code", "caution": "Some of these results are doubtful; see the notes after them.", "values": {"formation energy": -2.024}, "volume_above_measured_percent": -1.2, "magnetic_order": "antiferromagnetic", "vCPU_hours": 0.67, "longest_run": "Our DFT code, PBE+D3 single point (14 atoms, 240 k-points, spin-polarised): 53 s on 4 vCPUs (Intel Xeon)"}, {"method": "rev-vdW-DF2", "program": "VASP 6.6.1", "values": {"formation energy": -2.069}, "volume_above_measured_percent": -0.3, "magnetic_order": "antiferromagnetic"}, {"method": "revPBE+D3", "program": "our DFT code", "caution": "Some of these results are doubtful; see the notes after them.", "values": {"formation energy": -2.002}, "volume_above_measured_percent": -2.1, "magnetic_order": "antiferromagnetic", "vCPU_hours": 0.71, "longest_run": "Our DFT code, revPBE+D3 single point (14 atoms, 256 k-points, spin-polarised): 59 s on 4 vCPUs (Intel Xeon)"}, {"method": "rVV10", "program": "VASP 6.6.1", "values": {"formation energy": -2.093}, "volume_above_measured_percent": 2.0, "magnetic_order": "antiferromagnetic"}, {"method": "vdW-DF-cx", "program": "VASP 6.6.1", "values": {"formation energy": -2.018}, "volume_above_measured_percent": -1.8, "magnetic_order": "antiferromagnetic"}, {"method": "vdW-DF2", "program": "VASP 6.6.1", "values": {"formation energy": -2.246}, "volume_above_measured_percent": 8.2, "magnetic_order": "antiferromagnetic"}, {"method": "vdW-DF3-opt2", "program": "VASP 6.6.1", "values": {"formation energy": -2.094}, "volume_above_measured_percent": -1.0, "magnetic_order": "antiferromagnetic"}], "meta-GGAs": [{"method": "LAK", "program": "VASP 6.6.1", "values": {"formation energy": -2.425}, "volume_above_measured_percent": 3.1, "magnetic_order": "antiferromagnetic"}, {"method": "MS2", "program": "VASP 6.6.1", "values": {"formation energy": -2.139}, "volume_above_measured_percent": -0.5, "magnetic_order": "antiferromagnetic"}, {"method": "revTPSS", "program": "VASP 6.6.1", "notes": ["In our tests this functional took one or more elements, which it isn't run on, to energies that seem too low by over 0.1 eV per atom. A compound could do the same."], "values": {"formation energy": -1.991}, "volume_above_measured_percent": -1.0, "magnetic_order": "antiferromagnetic"}, {"method": "r²SCAN", "program": "our DFT code", "values": {"formation energy": -2.342, "cohesive energy": 5.63}, "volume_above_measured_percent": 0.0, "magnetic_order": "antiferromagnetic", "vCPU_hours": 1.6, "H100_GPU_hours": 0.0012, "longest_run": "Our DFT code, r²SCAN relaxation (28 atoms, 32 k-points, spin-polarised, 13 steps): 12 min on 4 vCPUs (Intel Xeon Platinum 8488C)"}, {"method": "r²SCAN", "program": "VASP 6.6.1", "values": {"formation energy": -2.35, "cohesive energy": 5.61}, "volume_above_measured_percent": 0.0, "magnetic_order": "antiferromagnetic"}, {"method": "r²SCAN+D3", "program": "our DFT code", "caution": "Some of these results are doubtful; see the notes after them.", "values": {"formation energy": -2.39}, "volume_above_measured_percent": -2.0, "magnetic_order": "antiferromagnetic", "vCPU_hours": 1.6, "longest_run": "Our DFT code, r²SCAN+D3 relaxation (28 atoms, 32 k-points, spin-polarised, 11 steps): 2.2 min on 16 vCPUs (Intel Xeon)"}, {"method": "r²SCAN+D4", "program": "our DFT code", "values": {"formation energy": -2.398}, "volume_above_measured_percent": -1.6, "magnetic_order": "antiferromagnetic", "vCPU_hours": 1.5, "longest_run": "Our DFT code, r²SCAN+D4 single point (14 atoms, 240 k-points, spin-polarised): 70 s on 4 vCPUs (Intel Xeon)"}, {"method": "r²SCAN+rVV10", "program": "our DFT code", "values": {"formation energy": -2.381, "cohesive energy": 5.77}, "volume_above_measured_percent": -1.7, "magnetic_order": "antiferromagnetic", "vCPU_hours": 1.4, "longest_run": "Our DFT code, r²SCAN+rVV10 relaxation (28 atoms, 75 k-points, spin-polarised, 9 steps): 33 s on 16 vCPUs (AMD EPYC)"}, {"method": "SCAN", "program": "VASP 6.6.1", "values": {"formation energy": -2.363}, "volume_above_measured_percent": -0.4, "magnetic_order": "antiferromagnetic"}], "functionals with a Hubbard U": [{"method": "PBE+U", "program": "our DFT code", "is_fitted_to_such_measurements": true, "notes": ["The reference energies of O₂, F₂, Cl₂ and each metal with a U, and most values of U, were fitted to measured formation enthalpies, which may have included this crystal's."], "values": {"formation energy": -2.453}, "volume_above_measured_percent": 6.6, "magnetic_order": "antiferromagnetic", "vCPU_hours": 0.54, "longest_run": "Our DFT code, PBE+U single point with band energies (14 atoms, 240 k-points, bands at 4 k-points, spin-polarised): 37 s on 4 vCPUs (Intel Xeon)"}, {"method": "r²SCAN+U", "program": "our DFT code", "is_fitted_to_such_measurements": true, "notes": ["The reference energies of O₂, F₂, Cl₂ and each metal with a U, and most values of U, were fitted to measured formation enthalpies, which may have included this crystal's."], "values": {"formation energy": -2.378}, "volume_above_measured_percent": 0.9, "magnetic_order": "antiferromagnetic", "vCPU_hours": 0.65, "longest_run": "Our DFT code, r²SCAN+U relaxation (28 atoms, 32 k-points, spin-polarised, 8 steps): 24 s on 16 vCPUs (AMD EPYC)"}], "hybrid functionals": [{"method": "B3LYP", "program": "our DFT code", "values": {"formation energy": -2.466}, "volume_above_measured_percent": 7.2, "magnetic_order": "antiferromagnetic", "vCPU_hours": 3.7, "H100_GPU_hours": 0.0012, "longest_run": "Our DFT code, r²SCAN relaxation (28 atoms, 32 k-points, spin-polarised, 13 steps): 12 min on 4 vCPUs (Intel Xeon Platinum 8488C)"}, {"method": "HSE06", "program": "our DFT code", "values": {"formation energy": -2.355}, "volume_above_measured_percent": 2.3, "magnetic_order": "antiferromagnetic", "vCPU_hours": 3.4, "H100_GPU_hours": 0.0012, "longest_run": "Our DFT code, r²SCAN relaxation (28 atoms, 32 k-points, spin-polarised, 13 steps): 12 min on 4 vCPUs (Intel Xeon Platinum 8488C)"}, {"method": "HSE06+D3", "program": "our DFT code", "caution": "Some of these results are doubtful; see the notes after them.", "values": {"formation energy": -2.456}, "volume_above_measured_percent": -2.8, "magnetic_order": "antiferromagnetic", "vCPU_hours": 3.5, "longest_run": "Our DFT code, HSE06+D3 relaxation (14 atoms, 45 k-points, spin-polarised, 8 steps): 1.9 min on 16 vCPUs (Intel Xeon)"}, {"method": "HSEsol", "program": "our DFT code", "values": {"formation energy": -2.413}, "volume_above_measured_percent": -1.5, "magnetic_order": "antiferromagnetic", "vCPU_hours": 5.8, "H100_GPU_hours": 0.0012, "longest_run": "Our DFT code, r²SCAN relaxation (28 atoms, 32 k-points, spin-polarised, 13 steps): 12 min on 4 vCPUs (Intel Xeon Platinum 8488C)"}, {"method": "PBE0", "program": "our DFT code", "values": {"formation energy": -2.364}, "volume_above_measured_percent": 2.1, "magnetic_order": "antiferromagnetic", "vCPU_hours": 3.5, "H100_GPU_hours": 0.0012, "longest_run": "Our DFT code, r²SCAN relaxation (28 atoms, 32 k-points, spin-polarised, 13 steps): 12 min on 4 vCPUs (Intel Xeon Platinum 8488C)"}, {"method": "r²SCAN0", "program": "our DFT code", "values": {"formation energy": -2.587}, "volume_above_measured_percent": -0.2, "magnetic_order": "antiferromagnetic", "vCPU_hours": 3.8, "H100_GPU_hours": 0.0012, "longest_run": "Our DFT code, r²SCAN relaxation (28 atoms, 32 k-points, spin-polarised, 13 steps): 12 min on 4 vCPUs (Intel Xeon Platinum 8488C)"}, {"method": "r²SCANh", "program": "our DFT code", "values": {"formation energy": -2.452}, "volume_above_measured_percent": 0.1, "magnetic_order": "antiferromagnetic", "vCPU_hours": 3.2, "H100_GPU_hours": 0.0012, "longest_run": "Our DFT code, r²SCAN relaxation (28 atoms, 32 k-points, spin-polarised, 13 steps): 12 min on 4 vCPUs (Intel Xeon Platinum 8488C)"}]}, "without_a_value": [{"methods": ["AM05 in VASP"], "why": "It ran, and gave no value of this that we count. Its report says: Elemental O couldn't be calculated in AM05, so there is no formation energy."}, {"methods": ["OFR2 in VASP"], "why": "Our set-up doesn't run it."}], "notes_on_the_results": {"notes_on_several_methods": [{"methods": ["PBE+D3", "revPBE+D3", "r²SCAN+D3", "HSE06+D3"], "note": "D3's coefficients change steeply with this crystal's size, which may have given it a false cell, energy, modulus or magnetic order."}]}}